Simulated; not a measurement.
{"material": "amorphous SiO₂/largely crystalline HfO₂ with an oxide layer of 50% Ba and 50% Mg, at 10.9×10¹⁴ cations/cm²", "family": "thinner and thicker dipole layers between amorphous silica and largely crystalline hafnia", "design": {"dopant": "Ba", "codopant": "Mg", "share": 50, "cations": 12}, "added_cations_1e14_per_cm2": {"Ba": 5.44, "Mg": 5.44}, "method": "Learned potentials made this structure. NEP89 quenched the two films, and PET-MAD relaxed them, and then, with every mass set to 25 u, melted the middle of the stack at 5000 K, held it at 3200 K for 4.5 ps, cooled it to 1400 K in 9 ps and then to 100 K, and relaxed it. r²SCAN at 500 eV (PAW, Γ point, dipole correction) then relaxed it for up to 12 steps, towards 0.12 eV/Å. Atoms tagged 0 stayed where the potentials put them, and those tagged 2 moved as one body. The undoped stacks' and crystalline oxides' values were calculated beforehand in the DFT code, with the same PAW files. A threshold shift is the vacuum step of a blank, which is the same stack with a layer of HfO₂, less this stack's. The blank's layer has as many cations as this one. What HSE06 adds to the blank is taken from a blank with eight. No cell was tested for whether bonds still join the silica to the hafnia.", "check_against_measurements": "At this dose the method failed its check. With La, Al and Y, mean shifts from the blank were 0.37 V off, where predicting no shift gives 0.29, though the three came out in the measured order. From the stack with no layer, which wasn't the check's zero, they were 0.20 V off. The measured values were interpolated or scaled from other doses, and the other elements and quantities are unchecked at this one. No measured shift was compared for Ba. Measured with Mg alone, in other stacks: −0.2 V (Ritzenthaler et al., ICICDT 2015) and −0.5 V (Sato et al., VLSI Symposium 2008), both at unknown doses.", "limits": "There is no silicon channel, gate metal or fixed charge, and the layer was put at the interface by hand. The potentials have no explicit long-range electrostatics. PET-MAD's energies favour large dipoles more than r²SCAN's do, so it probably exaggerates differences between layers. The slab's free faces can set its gap. The melt's height is fixed by an assumed volume for each oxide, which the added thickness mostly repeats.", "note": "This is one small glass. Its step scatters from glass to glass by 0.6 to 1.2 V, depending on the layer, so only the mean of many is a prediction. A state's shares are as the DFT code divides it among the atoms, and another division would give other shares.", "zero_of_the_shifts": "The blank only adds HfO₂ to HfO₂, which should shift nothing, yet its vacuum step lies 0.41 ± 0.05 V from that of the stack with no layer, for an unknown cause. So the zero of these shifts is unsure by about that much, and those from the blank were mostly more negative than the measured ones.", "threshold_shift_of_all_cells_V": {"mean": -1.386, "standard_error": 0.094, "cells": 127, "mean_from_the_stack_with_no_layer": -0.976}, "r2SCAN": {"vacuum_step_hafnia_less_silica_eV": 0.536, "slab_gap_eV": 3.535, "highest_filled_state_shares": {"O": 0.94, "Si": 0.0, "Hf": 0.03, "Ba": 0.02, "Mg": 0.0}, "lowest_empty_state_shares": {"O": 0.64, "Si": 0.25, "Hf": 0.0, "Ba": 0.09, "Mg": 0.01}, "threshold_shift_V": -2.474, "largest_force_left_eV_per_angstrom": 0.336, "dopants": {"Ba": {"effective_coordination_number": 4.85, "oxygen_bond_angstrom": 2.673, "share_of_its_oxygens_on_Si": 0.75, "share_of_its_oxygens_on_Hf": 0.29}, "Mg": {"effective_coordination_number": 4.14, "oxygen_bond_angstrom": 1.995, "share_of_its_oxygens_on_Si": 0.57, "share_of_its_oxygens_on_Hf": 0.43}}, "Si_O_Si_bridges": 41, "oxygens_on_one_Si": 15, "O_O_bonds": 0}, "structure_from_the_learned_potentials": {"cell_angstrom": [10.5, 10.5, 30.0], "elements": "O O Si O O O O Si O O O Si O O O Si O Si Si O O O O O O O Si O Si Si O O O Si O O Si O Si O Si O O O O Si O O Si O Si O O O O Si O O Si O O Si Si O O Si Si O Si Si O O O Hf O Hf O Hf Hf Hf Hf Hf O O O O O Hf O O O O O O O Hf O Hf O Hf O Hf O O Hf O Hf O Hf O O O Hf O O O O Hf O O O O O Hf O Hf Hf O O O Hf O Hf O O O O Hf O Hf O O O O Ba O O O O Mg O Ba O O Mg O Mg O Ba Ba Ba O O Mg Mg O Mg Ba", "tags": "011101100111100111110100110110010101000001100110000011000111101100001101111222121222221211121211222122211122121111222122121211211211111122222121111111111111111111111111", "positions_angstrom": [[8.967, 6.445, 8.286], [10.261, 0.41, 13.343], [0.047, 3.712, 11.46], [4.805, 6.927, 9.725], [9.405, 0.626, 8.172], [5.843, 3.932, 15.4], [9.514, 4.839, 10.458], [9.169, 3.607, 6.417], [5.308, 5.463, 5.458], [5.576, 0.1, 11.275], [7.281, 8.676, 17.189], [6.691, 7.718, 11.808], [7.334, 1.198, 12.687], [7.286, 8.563, 8.05], [1.901, 3.538, 7.699], [0.907, 0.828, 12.194], [8.341, 0.371, 10.453], [1.988, 4.317, 9.105], [9.662, 10.44, 9.638], [3.212, 9.256, 9.855], [4.008, 9.13, 7.539], [3.616, 4.692, 9.325], [6.119, 5.39, 7.891], [0.86, 5.498, 8.959], [6.58, 2.304, 10.342], [0.043, 8.613, 14.495], [3.455, 10.267, 8.534], [0.865, 2.434, 12.372], [6.246, 10.397, 12.728], [6.698, 5.622, 6.339], [3.082, 10.198, 5.377], [0.401, 0.276, 10.671], [2.336, 0.606, 7.71], [7.865, 1.741, 11.169], [7.866, 4.524, 5.992], [0.321, 4.857, 12.579], [9.377, 0.523, 6.545], [7.292, 7.122, 5.983], [1.704, 3.716, 6.096], [3.676, 7.601, 5.243], [1.979, 0.696, 6.116], [2.281, 0.193, 12.706], [5.114, 8.219, 11.69], [3.804, 6.419, 7.423], [4.608, 0.813, 9.057], [4.224, 3.692, 15.788], [4.222, 2.32, 11.45], [8.884, 2.026, 6.093], [8.414, 7.812, 8.96], [9.402, 3.874, 8.002], [4.685, 5.792, 8.614], [0.396, 0.261, 5.968], [1.323, 3.507, 10.321], [9.088, 2.693, 11.574], [2.661, 4.949, 5.533], [9.754, 5.168, 8.907], [0.123, 4.007, 5.735], [6.746, 6.393, 12.667], [10.475, 10.175, 14.884], [5.194, 0.118, 13.915], [7.669, 7.617, 10.446], [7.172, 8.71, 6.416], [7.383, 3.857, 15.988], [7.396, 2.813, 17.262], [8.358, 9.813, 6.047], [4.127, 9.036, 5.922], [3.829, 6.07, 5.84], [2.122, 2.226, 5.54], [3.866, 7.958, 10.656], [5.144, 1.446, 10.476], [5.762, 9.239, 5.75], [9.676, 8.804, 9.358], [2.17, 1.76, 18.901], [7.334, 3.063, 19.411], [9.182, 9.52, 19.166], [3.862, 9.334, 23.222], [0.361, 5.453, 24.702], [2.109, 1.497, 24.325], [3.886, 8.424, 19.18], [7.358, 4.09, 23.232], [5.574, 5.802, 20.552], [2.11, 6.75, 24.33], [9.1, 5.5, 22.75], [7.362, 7.898, 24.757], [9.098, 0.249, 22.739], [0.36, 7.895, 24.753], [7.359, 9.598, 21.043], [0.36, 4.087, 23.227], [7.376, 1.636, 20.886], [3.813, 6.888, 20.771], [7.399, 4.344, 21.079], [5.613, 8.219, 22.941], [5.613, 4.345, 19.145], [2.109, 5.499, 22.747], [0.386, 6.86, 20.902], [0.33, 8.291, 19.507], [7.358, 2.645, 24.755], [7.36, 9.336, 23.222], [9.106, 2.973, 22.938], [9.1, 5.712, 20.632], [9.109, 8.22, 22.938], [0.359, 9.335, 23.224], [7.354, 0.203, 24.696], [0.4, 4.326, 21.021], [7.334, 8.351, 19.121], [0.353, 9.562, 21.136], [9.106, 1.499, 24.324], [5.608, 2.973, 22.941], [2.099, 0.5, 20.636], [5.611, 5.502, 22.748], [3.409, 5.088, 16.005], [5.499, 7.18, 18.958], [0.4, 3.019, 19.239], [5.647, 9.683, 19.132], [3.861, 0.2, 24.695], [2.112, 2.97, 22.936], [0.36, 2.643, 24.748], [9.086, 0.44, 20.612], [5.607, 0.25, 22.737], [3.86, 7.894, 24.752], [0.194, 2.979, 17.255], [2.11, 8.22, 22.938], [7.38, 6.838, 20.646], [5.612, 6.749, 24.335], [8.461, 3.112, 15.008], [3.928, 3.032, 19.262], [5.608, 1.496, 24.325], [9.114, 4.35, 19.106], [3.844, 1.635, 20.799], [0.352, 0.202, 24.695], [5.633, 0.489, 20.656], [0.537, 5.932, 16.486], [2.153, 5.708, 20.622], [9.06, 1.765, 18.991], [9.267, 6.995, 18.879], [0.367, 1.585, 20.756], [7.357, 5.453, 24.712], [9.109, 6.75, 24.334], [3.857, 2.642, 24.754], [3.86, 4.086, 23.229], [2.107, 0.247, 22.742], [2.106, 7.117, 18.882], [3.86, 5.452, 24.704], [3.805, 9.583, 20.964], [5.847, 0.362, 16.818], [1.3, 0.099, 15.723], [3.65, 9.35, 17.224], [2.76, 7.165, 11.499], [3.656, 3.014, 14.385], [9.158, 1.86, 16.958], [7.944, 5.309, 16.374], [0.924, 3.962, 14.961], [9.141, 0.38, 15.551], [7.19, 9.041, 12.749], [3.724, 1.446, 13.184], [4.041, 2.723, 17.086], [8.778, 1.613, 13.935], [3.815, 4.331, 21.03], [2.849, 8.659, 14.818], [4.582, 4.813, 12.39], [0.236, 7.192, 11.778], [1.845, 9.681, 19.079], [2.166, 4.397, 18.989], [9.503, 5.506, 17.525], [2.172, 5.706, 17.435], [5.649, 1.822, 19.074], [2.225, 0.298, 17.468], [8.137, 7.562, 15.211]]}, "structure_after_r2SCAN": {"cell_angstrom": [10.5, 10.5, 30.0], "elements": "O O Si O O O O Si O O O Si O O O Si O Si Si O O O O O O O Si O Si Si O O O Si O O Si O Si O Si O O O O Si O O Si O Si O O O O Si O O Si O O Si Si O O Si Si O Si Si O O O Hf O Hf O Hf Hf Hf Hf Hf O O O O O Hf O O O O O O O Hf O Hf O Hf O Hf O O Hf O Hf O Hf O O O Hf O O O O Hf O O O O O Hf O Hf Hf O O O Hf O Hf O O O O Hf O Hf O O O O Ba O O O O Mg O Ba O O Mg O Mg O Ba Ba Ba O O Mg Mg O Mg Ba", "tags": "011101100111100111110100110110010101000001100110000011000111101100001101111222121222221211121211222122211122121111222122121211211211111122222121111111111111111111111111", "positions_angstrom": [[8.967, 6.445, 8.286], [10.548, -0.068, 12.954], [-0.0, 3.703, 11.385], [4.825, 6.908, 9.727], [9.405, 0.626, 8.172], [6.11, 3.745, 15.057], [9.516, 4.924, 10.464], [9.169, 3.607, 6.417], [5.308, 5.463, 5.458], [5.703, 0.109, 11.219], [7.516, 8.342, 16.847], [6.749, 7.747, 11.785], [7.522, 1.206, 12.541], [7.286, 8.563, 8.05], [1.901, 3.538, 7.699], [1.068, 0.742, 11.928], [8.468, 0.239, 10.449], [1.988, 4.31, 9.113], [9.75, 10.376, 9.561], [3.24, 9.229, 9.836], [4.008, 9.13, 7.539], [3.611, 4.685, 9.303], [6.119, 5.39, 7.891], [0.86, 5.498, 8.959], [6.704, 2.195, 10.092], [0.106, 8.256, 14.292], [3.455, 10.267, 8.534], [0.599, 2.254, 12.363], [6.426, 10.426, 12.659], [6.698, 5.622, 6.339], [3.082, 10.198, 5.377], [0.572, 0.302, 10.387], [2.336, 0.606, 7.71], [7.942, 1.669, 10.989], [7.866, 4.524, 5.992], [0.354, 4.783, 12.538], [9.377, 0.523, 6.545], [7.292, 7.122, 5.983], [1.704, 3.716, 6.096], [3.676, 7.601, 5.243], [1.979, 0.696, 6.116], [2.544, 0.378, 12.267], [5.187, 8.241, 11.656], [3.804, 6.419, 7.423], [4.608, 0.813, 9.057], [4.509, 3.567, 15.511], [4.453, 2.399, 11.374], [8.884, 2.026, 6.093], [8.414, 7.812, 8.96], [9.402, 3.874, 8.002], [4.685, 5.792, 8.614], [0.396, 0.261, 5.968], [1.318, 3.468, 10.32], [9.1, 2.718, 11.227], [2.661, 4.949, 5.533], [9.754, 5.168, 8.907], [0.123, 4.007, 5.735], [6.833, 6.406, 12.617], [10.702, 9.844, 14.553], [5.413, 0.208, 13.842], [7.704, 7.618, 10.424], [7.172, 8.71, 6.416], [7.651, 3.568, 15.649], [7.611, 2.462, 16.864], [8.358, 9.813, 6.047], [4.127, 9.036, 5.922], [3.829, 6.07, 5.84], [2.122, 2.226, 5.54], [3.904, 7.956, 10.672], [5.255, 1.438, 10.398], [5.762, 9.239, 5.75], [9.735, 8.754, 9.271], [2.383, 1.374, 18.483], [7.57, 2.676, 19.026], [9.432, 9.102, 18.784], [4.106, 8.896, 22.828], [0.605, 5.014, 24.308], [2.353, 1.059, 23.932], [4.17, 8.008, 18.834], [7.602, 3.652, 22.838], [5.841, 5.383, 20.183], [2.355, 6.311, 23.936], [9.344, 5.062, 22.356], [7.606, 7.459, 24.363], [9.342, -0.189, 22.345], [0.604, 7.457, 24.359], [7.614, 9.187, 20.645], [0.604, 3.648, 22.834], [7.634, 1.222, 20.461], [4.079, 6.472, 20.418], [7.614, 3.938, 20.696], [5.857, 7.781, 22.547], [5.865, 3.949, 18.767], [2.353, 5.061, 22.353], [0.641, 6.442, 20.533], [0.572, 7.873, 19.13], [7.602, 2.206, 24.361], [7.604, 8.897, 22.828], [9.351, 2.535, 22.544], [9.34, 5.316, 20.257], [9.353, 7.781, 22.544], [0.603, 8.896, 22.83], [7.599, -0.236, 24.302], [0.649, 3.9, 20.631], [7.586, 7.954, 18.77], [0.594, 9.143, 20.748], [9.35, 1.061, 23.93], [5.852, 2.535, 22.547], [2.327, 0.076, 20.248], [5.856, 5.063, 22.355], [3.774, 5.02, 15.708], [5.756, 6.762, 18.587], [0.636, 2.639, 18.93], [5.898, 9.272, 18.777], [4.106, -0.238, 24.301], [2.356, 2.532, 22.542], [0.604, 2.205, 24.354], [9.339, 0.024, 20.216], [5.851, -0.188, 22.343], [4.105, 7.456, 24.359], [0.34, 2.938, 16.918], [2.354, 7.782, 22.544], [7.639, 6.438, 20.266], [5.856, 6.31, 23.941], [8.727, 2.905, 14.63], [4.17, 2.648, 18.914], [5.852, 1.057, 23.931], [9.327, 3.938, 18.784], [4.063, 1.214, 20.406], [0.596, -0.236, 24.301], [5.872, 0.09, 20.274], [0.933, 5.747, 16.108], [2.415, 5.325, 20.275], [9.359, 1.37, 18.578], [9.557, 6.56, 18.487], [0.61, 1.176, 20.401], [7.601, 5.015, 24.318], [9.353, 6.312, 23.94], [4.101, 2.204, 24.361], [4.104, 3.648, 22.835], [2.351, -0.191, 22.348], [2.377, 6.72, 18.527], [4.104, 5.014, 24.31], [4.03, 9.172, 20.574], [6.102, -0.044, 16.462], [1.556, -0.32, 15.37], [3.888, 8.907, 16.934], [2.816, 7.156, 11.524], [3.824, 2.974, 14.131], [9.42, 1.62, 16.592], [8.233, 4.973, 16.129], [1.229, 3.638, 14.664], [9.465, 0.22, 15.165], [7.317, 9.044, 12.68], [3.955, 1.366, 13.052], [4.264, 2.581, 16.761], [9.229, 1.464, 13.533], [4.072, 3.915, 20.648], [2.624, 7.647, 15.077], [4.798, 4.779, 12.329], [0.292, 7.185, 11.718], [2.031, 9.286, 18.682], [2.405, 3.999, 18.657], [9.896, 5.012, 17.144], [2.467, 5.27, 17.165], [5.871, 1.425, 18.686], [2.483, -0.134, 17.102], [8.282, 7.151, 14.929]]}, "run_times": ["melt and quench of 2 cells with the learned potential PET-MAD, 64 runs (168 atoms): 2,081 to 5,093 s each on 4 vCPUs (AMD EPYC, Intel Xeon).", "r²SCAN relaxation, 127 runs (168 atoms): 87 to 958 s each on 16 vCPUs (AMD EPYC, Intel Xeon).", "HSE06 single point, 4 runs (168 atoms): 447 to 773 s each on 16 vCPUs (AMD EPYC, Intel Xeon)."]}